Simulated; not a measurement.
{"formula": "CsPdRu2O8", "space_group": "C2/m", "property": "relaxed structure and formation energy", "method": {"name": "r²SCAN", "program": "dft", "known_error": "On oxides and halides in our tests, it missed measured formation enthalpies by 0.07 eV per atom and volumes by 1% on average. Its competing phases and elements may have used any of our builds. Put on one zero, their energies agreed within 0.13 meV per atom in nine of ten, but about one magnetic run in fifty ended in another state."}, "notes": ["A learned potential took the relaxation's first steps, and DFT finished it. No distortion of lower symmetry was looked for, except any that an order of spins or orbitals brings, so the crystal may be unstable against one.", "The hull is built from a list of measured and predicted phases of these elements, in the same method. Most of those were relaxed by a learned potential and then loosely by DFT, which in a few left the potential's cell as it was.", "In our tests the cohesive energies of 22 transition metals missed by 0.4 eV per atom on average, and a compound carries its elements' errors in proportion.", "A label such as O1 counts that element's sites, in the structure's order.", "The formation energy is relative to bcc Cs, fcc Pd (ferromagnetic in r²SCAN, unlike the real metal; the moments lower that metal by about 10 meV per Pd atom), hcp Ru and O₂ molecules.", "Our list of phases has no other structure of this formula, so none was compared.", "Its gap is called direct or indirect in the zone of the magnetic cell, which is twice as large as the crystal's primitive cell and folds its bands.", "The calculation leaves out spin–orbit coupling, which is strong on Ru, and can change or remove the moments, and with them the order and any gap.", "r²SCAN can choose the wrong magnetic order, or give one to a crystal that really has none."], "caution": "Some of these results are doubtful; see the notes after them.", "values": {"formation_energy_eV_per_atom": -0.954, "energy_above_hull_meV_per_atom": 87, "cohesive_energy_eV_per_atom": 4.3, "band_gap_eV": 0.09, "gap_is_direct": false, "least_direct_gap_eV": 0.22, "density_g_per_cm3": 4.67, "volume_Å3_per_atom": 16.88, "magnetic_order": "antiferromagnetic", "kind_of_order_is_decided_in_this_method": true, "net_moment_μB_per_formula_unit": 0.0, "dimensions_of_bonding": 3, "is_polar": false, "nearest_neighbours_Å": {"Ru–O": 1.73, "Pd–O": 2.0, "Cs–O": 3.13}, "neighbours": {"Cs": "10 O (2 at 3.13, 4 at 3.14 and 4 at 3.38 Å)", "Pd": "6 O (2 at 2.00 and 4 at 2.14 Å) [PdO₆ octahedron]", "Ru": "4 O (1 at 1.73, 2 at 1.76 and 1 at 1.79 Å) [RuO₄ tetrahedron, angles 105 to 112°]", "O1": "1 Ru at 1.79 Å and 1 Pd at 2.00 Å (Ru–O–Pd 127°)", "O2": "1 Ru at 1.73 Å and 3 Cs (1 at 3.13 and 2 at 3.38 Å)", "O3": "1 Ru at 1.76 Å, 1 Pd at 2.14 Å (Ru–O–Pd 132°) and 1 Cs at 3.14 Å"}, "shortest_distances_of_other_pairs_Å": {"Pd–Ru": 3.4, "Cs–Ru": 3.9, "Ru–Ru": 3.96}, "lowest_mixture_of_other_formulas": [{"formula": "CsRuO4", "space_group": "Pnma", "share_of_atoms": 0.5, "formation_energy_eV_per_atom": -1.235, "structure_is_by_analogy": true}, {"formula": "PdRuO4", "space_group": "P2/m", "share_of_atoms": 0.5, "formation_energy_eV_per_atom": -0.848, "structure_is_from": "OQMD"}], "energy_above_that_mixture_meV_per_atom": 87}, "structure": {"cell": {"a": 8.215, "b": 5.928, "c": 8.523, "beta": 102.54}, "sites": [["Cs", "2a", 0, 0, 0], ["Pd", "2c", 0, 0, 0.5], ["Ru", "4i", 0.4078, 0, 0.696], ["O", "4i", 0.247, 0, 0.516], ["O", "4i", 0.3265, 0, 0.8664], ["O", "8j", 0.0236, 0.254, 0.6821]], "relaxed_in": "r²SCAN", "before_relaxation": {"source": "a calculated one from the Alexandria database", "space_group": "C2/m", "cell": {"a": 8.543, "b": 6.028, "c": 8.725, "beta": 100.39}, "sites": [["Cs", "2a", 0, 0, 0], ["Pd", "2c", 0, 0, 0.5], ["Ru", "4i", 0.3992, 0, 0.6954], ["O", "4i", 0.2455, 0, 0.5247], ["O", "4i", 0.3184, 0, 0.867], ["O", "8j", 0.011, 0.255, 0.6809]]}}, "notes_on_the_results": {"notes": ["Through its 6 O, Pd shares corners with 6 Ru. Through its 4 O, Ru shares corners with 3 Pd. That count leaves out Cs.", "Without a U, the gap in r²SCAN of a compound with moments on an open d shell can be several times too narrow."]}, "run_times": {"relaxation_and_ground_state": ["The learned potential PET-MAD, first guess at the structure, which DFT may not use (12 atoms): 17 s on 4 vCPUs (AMD EPYC).", "r²SCAN single point (12 atoms, 48 k-points, spin-polarised): 51 s on 4 vCPUs (Intel Xeon).", "r²SCAN relaxation, 2 runs (spin-polarised, 7 steps): 17 s (24 atoms, 100 k-points) and 34 s (12 atoms, 200 k-points) on 16 vCPUs.", "r²SCAN single point, 6 runs (12 atoms, light settings): from 8 s (96 k-points) to 86 s (96 k-points, spin-polarised) on 4 vCPUs (Intel Xeon), summing to 3.0 min.", "r²SCAN single point, 14 runs (spin-polarised): from 4 s (24 atoms, 48 k-points, light settings) to 33 s (24 atoms, 64 k-points, light settings) on 16 vCPUs, summing to 3.5 min.", "r²SCAN single point with band energies, 4 runs (24 atoms, 100 k-points, spin-polarised): from 40 s (bands at 17 k-points) to 81 s (bands at 125 k-points) on 16 vCPUs (Intel Xeon), summing to 4.1 min.", "Together these used 2.5 vCPU-hours."]}}